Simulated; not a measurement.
{"material": "amorphous AlLaO₃ on Si", "family": "amorphous insulators on silicon, germanium and other cubic channels", "design": {"channel": "Si", "host": "Al", "guest": "La", "share": 0.5, "nitrogen": 0}, "what": "one periodic stack of amorphous AlLaO₃ and Si(001), with two interfaces", "formula": "Al23La23O85Si88", "method": "A stack is periodic, with two abrupt interfaces on Si(001), and has no native oxide, interlayer, hydrogen or fixed charge. The insulator has just enough extra anions to take the electrons of the faces' cut bonds. The insulator was melted and quenched between the faces by the learned potential PET-MAD, with every mass set to 25 u, under restraints that keep the channel whole, its back bonds free of anions, the anions apart and the film unpolarised. Then r²SCAN relaxed it for up to about eight steps at one k-point, with the channel's inner planes held, and lined up the two sides by the potentials at their atoms. The insulator's edges are medians over 6 cells of the glass alone, which PET-MAD quenched and r²SCAN relaxed. They are from PBE0 with 1/ε∞ of exact exchange, in one snapshot of PET-MAD's zero-point and 300 K vibrations. The channel's edges are HSE06's at r²SCAN's lattice, with the valence edge raised as spin–orbit coupling raises r²SCAN's. The code is our DFT code, but for the channel's lattice and spin–orbit shift and the glass's ε∞, which are VASP's.", "check_against_measurements": {"summary": "This method failed its check, against internal photoemission from one group on 12 channels and photoemission from seven groups on silicon. Between channels, a change in the insulator's conduction edge over the channel's valence edge was 0.68 eV off (root mean square), where 0.5 was allowed and predicting no change gives 0.70. A change of insulator was 0.69 eV off for electrons, against 0.64, and 0.87 for holes, against 0.92. Without silica, both were about twice as far off as predicting no change. Against internal photoemission, the conduction edges of insulators other than silica lay 0.5 eV too low on silicon, on average, and 0.5 eV too high on germanium. Barriers for holes were 0.7 eV too high on average, and Al₂O₃'s and HfO₂'s on silicon 0.9 to 2.3 eV too high. Nine of the alloy channels weren't compared, SiGe among them. The channel's gap, which the barrier for electrons subtracts, is unchecked, as are the density, the permittivity and the bonds.", "properties": {}}, "caveats": ["The potential feels no long-range field, and it sets where the ions near the interface end up, and so the interface's dipole. Melting eight pairs again in r²SCAN moved their mean barriers by up to 0.7 eV, and the standard errors leave that out.", "A stack has a gap if r²SCAN gives it over 0.3 eV at its one k-point. The others are averaged in, and the mean is unsound if they are the majority.", "By our own rule, a cell is partly crystallised if its cations' strongest Bragg peak is over half a perfect crystal's. Glassy ones have 0.15 to 0.4 of it, and some lie between.", "The hybrid's gaps of these glasses can miss those of real films by about 2 eV either way. Silica's is 9.9 eV against a measured 8.9 (Afanas'ev and Stesmans, 2000)."], "against_photoemission": "In this design's mean, the insulator's conduction edge over the channel's valence edge is 0.14 eV above one group's measured value, and the barrier for holes is 0.30 eV above what follows from that group's gap of the insulator.", "this_stack": {"electron_barrier_ev": 2.262, "hole_barrier_ev": 2.763, "r2scan_gap_at_one_k_point_ev": 1.207}, "mean_of_all_stacks": {"electron_barrier_ev": 2.124, "hole_barrier_ev": 2.901, "percent_with_a_gap": 100.0}, "partly_crystallised": false, "strongest_bragg_peak_of_the_cations": 0.246, "mean_atom_of_the_channel_faces": {"bonds_to_insulator_anions": 2.0, "bonds_to_insulator_cations": 0.0, "bonds_along_the_face": 0.0, "share_with_under_four_bonds": 0.0}, "largest_force_left_ev_angstrom": 0.088, "quench_ps": 13.8, "structure_from_learned_potential": {"lattice_angstrom": [[10.88, 0.0, 0.0], [0.0, 10.88, 0.0], [0.0, 0.0, 31.415]], "sites_fractional": [["Si", 0.0314, 0.0334, 0.4335], ["Si", 0.2379, 0.2383, 0.4362], ["Si", 0.9811, 0.4869, 0.433], ["Si", 0.2907, 0.7697, 0.4313], ["Si", 0.4911, 0.9806, 0.4316], ["Si", 0.7877, 0.2679, 0.432], ["Si", 0.5142, 0.5106, 0.4334], ["Si", 0.7204, 0.7291, 0.4334], ["Si", 0.1281, 0.3782, 0.3916], ["Si", 0.3765, 0.1258, 0.3924], ["Si", 0.1347, 0.8793, 0.3934], ["Si", 0.3816, 0.6225, 0.3875], ["Si", 0.6304, 0.3698, 0.3924], ["Si", 0.8891, 0.1289, 0.3878], ["Si", 0.6283, 0.8748, 0.3878], ["Si", 0.8725, 0.628, 0.3914], ["Si", 0.0069, 0.2564, 0.3452], ["Si", 0.2526, 0.0024, 0.347], ["Si", 0.0032, 0.7542, 0.3492], ["Si", 0.25, 0.5006, 0.3466], ["Si", 0.5011, 0.2499, 0.3482], ["Si", 0.7551, 0.0034, 0.3468], ["Si", 0.5035, 0.7507, 0.3447], ["Si", 0.7494, 0.5007, 0.3472], ["Si", 0.125, 0.125, 0.303], ["Si", 0.375, 0.375, 0.303], ["Si", 0.125, 0.625, 0.303], ["Si", 0.375, 0.875, 0.303], ["Si", 0.625, 0.125, 0.303], ["Si", 0.875, 0.375, 0.303], ["Si", 0.625, 0.625, 0.303], ["Si", 0.875, 0.875, 0.303], ["Si", 0.0, 0.0, 0.2597], ["Si", 0.25, 0.25, 0.2597], ["Si", 0.0, 0.5, 0.2597], ["Si", 0.25, 0.75, 0.2597], ["Si", 0.5, 0.0, 0.2597], ["Si", 0.75, 0.25, 0.2597], ["Si", 0.5, 0.5, 0.2597], ["Si", 0.75, 0.75, 0.2597], ["Si", 0.125, 0.375, 0.2164], ["Si", 0.375, 0.125, 0.2164], ["Si", 0.125, 0.875, 0.2164], ["Si", 0.375, 0.625, 0.2164], ["Si", 0.625, 0.375, 0.2164], ["Si", 0.875, 0.125, 0.2164], ["Si", 0.625, 0.875, 0.2164], ["Si", 0.875, 0.625, 0.2164], ["Si", 0.0, 0.25, 0.1732], ["Si", 0.25, 0.0, 0.1732], ["Si", 0.0, 0.75, 0.1732], ["Si", 0.25, 0.5, 0.1732], ["Si", 0.5, 0.25, 0.1732], ["Si", 0.75, 0.0, 0.1732], ["Si", 0.5, 0.75, 0.1732], ["Si", 0.75, 0.5, 0.1732], ["Si", 0.125, 0.125, 0.1299], ["Si", 0.375, 0.375, 0.1299], ["Si", 0.125, 0.625, 0.1299], ["Si", 0.375, 0.875, 0.1299], ["Si", 0.625, 0.125, 0.1299], ["Si", 0.875, 0.375, 0.1299], ["Si", 0.625, 0.625, 0.1299], ["Si", 0.875, 0.875, 0.1299], ["Si", 0.0007, 0.0011, 0.0865], ["Si", 0.2459, 0.2525, 0.0855], ["Si", 0.005, 0.4977, 0.0859], ["Si", 0.2461, 0.7494, 0.0851], ["Si", 0.5041, 0.0002, 0.0868], ["Si", 0.7435, 0.2496, 0.0868], ["Si", 0.4954, 0.5046, 0.0858], ["Si", 0.7456, 0.7514, 0.0868], ["Si", 0.1198, 0.3707, 0.0378], ["Si", 0.3815, 0.1306, 0.0458], ["Si", 0.1234, 0.8783, 0.0415], ["Si", 0.3694, 0.6254, 0.0398], ["Si", 0.6148, 0.3734, 0.0436], ["Si", 0.867, 0.1202, 0.0448], ["Si", 0.6199, 0.8719, 0.0411], ["Si", 0.8779, 0.6279, 0.0467], ["Si", 0.9561, 0.2625, 0.9992], ["Si", 0.274, 0.993, 0.0045], ["Si", 0.9766, 0.7678, 0.0009], ["Si", 0.2673, 0.4801, 0.9948], ["Si", 0.4766, 0.2671, 0.9967], ["Si", 0.7689, 0.9756, 0.0003], ["Si", 0.4707, 0.774, 0.9966], ["Si", 0.7637, 0.4859, 0.0081], ["Al", 0.1257, 0.6565, 0.9205], ["O", 0.6541, 0.585, 0.551], ["La", 0.1607, 0.1477, 0.8205], ["O", 0.7069, 0.541, 0.965], ["Al", 0.288, 0.9103, 0.6807], ["O", 0.6989, 0.175, 0.8843], ["O", 0.0206, 0.9733, 0.7257], ["O", 0.8194, 0.584, 0.6462], ["O", 0.6626, 0.0226, 0.629], ["O", 0.962, 0.9851, 0.4747], ["O", 0.2299, 0.4996, 0.5275], ["Al", 0.3765, 0.0161, 0.7719], ["O", 0.3976, 0.8685, 0.4473], ["Al", 0.8908, 0.7207, 0.6289], ["O", 0.2608, 0.8433, 0.596], ["O", 0.1284, 0.1412, 0.4511], ["O", 0.7377, 0.0046, 0.5405], ["La", 0.7338, 0.7148, 0.9195], ["La", 0.5965, 0.5684, 0.6308], ["O", 0.5321, 0.4282, 0.8886], ["O", 0.0144, 0.7026, 0.9567], ["La", 0.6368, 0.8834, 0.8295], ["O", 0.033, 0.9416, 0.5895], ["O", 0.8785, 0.3823, 0.45], ["La", 0.9692, 0.4532, 0.8355], ["O", 0.4463, 0.1739, 0.619], ["Al", 0.1197, 0.06, 0.614], ["O", 0.9806, 0.2031, 0.9531], ["O", 0.0073, 0.9645, 0.8142], ["O", 0.4305, 0.6646, 0.5969], ["O", 0.8968, 0.4704, 0.756], ["O", 0.5911, 0.2215, 0.5369], ["O", 0.0046, 0.1835, 0.77], ["O", 0.7934, 0.5505, 0.8782], ["O", 0.8017, 0.8662, 0.875], ["O", 0.6373, 0.7027, 0.7774], ["O", 0.0866, 0.7442, 0.5322], ["O", 0.0333, 0.546, 0.4767], ["O", 0.431, 0.9176, 0.6507], ["Al", 0.2919, 0.2693, 0.6133], ["O", 0.4257, 0.4931, 0.7708], ["O", 0.667, 0.4596, 0.7227], ["O", 0.1467, 0.4865, 0.781], ["O", 0.5785, 0.692, 0.8646], ["La", 0.6257, 0.5134, 0.8179], ["O", 0.3881, 0.348, 0.5677], ["O", 0.2991, 0.9626, 0.8195], ["O", 0.342, 0.1968, 0.8816], ["O", 0.7279, 0.0284, 0.9545], ["La", 0.9367, 0.3916, 0.6376], ["O", 0.2047, 0.0344, 0.6617], ["O", 0.2047, 0.1609, 0.5819], ["O", 0.5566, 0.0294, 0.4738], ["Al", 0.5268, 0.269, 0.5839], ["O", 0.5391, 0.0211, 0.7796], ["O", 0.1246, 0.0501, 0.8865], ["O", 0.7819, 0.0083, 0.7367], ["O", 0.3165, 0.4273, 0.8493], ["La", 0.3239, 0.9696, 0.9005], ["O", 0.5551, 0.1282, 0.6998], ["O", 0.9144, 0.3637, 0.5623], ["La", 0.1286, 0.1936, 0.7079], ["O", 0.0668, 0.6192, 0.8705], ["La", 0.7779, 0.6635, 0.7221], ["Al", 0.0452, 0.5345, 0.7406], ["Al", 0.6452, 0.0935, 0.745], ["Al", 0.6949, 0.2166, 0.8234], ["O", 0.8578, 0.274, 0.6923], ["O", 0.6402, 0.3684, 0.6028], ["O", 0.1569, 0.3862, 0.6054], ["Al", 0.917, 0.0414, 0.7732], ["La", 0.1008, 0.3109, 0.5397], ["O", 0.8566, 0.3753, 0.9888], ["La", 0.46, 0.3422, 0.7185], ["La", 0.4038, 0.6143, 0.893], ["O", 0.2952, 0.3048, 0.669], ["O", 0.5151, 0.7204, 0.9515], ["O", 0.6088, 0.7172, 0.6865], ["La", 0.4531, 0.6959, 0.7331], ["O", 0.0409, 0.6822, 0.6123], ["O", 0.2674, 0.6945, 0.4747], ["O", 0.371, 0.8866, 0.9852], ["Al", 0.6789, 0.9265, 0.5851], ["Al", 0.7876, 0.3527, 0.7346], ["O", 0.4171, 0.5374, 0.6807], ["O", 0.2996, 0.1564, 0.7575], ["La", 0.7326, 0.3989, 0.532], ["Al", 0.6124, 0.0908, 0.9216], ["Al", 0.2937, 0.5138, 0.8029], ["O", 0.5401, 0.2039, 0.9552], ["O", 0.1916, 0.7791, 0.685], ["Al", 0.518, 0.0603, 0.6511], ["O", 0.285, 0.2955, 0.4816], ["O", 0.8673, 0.8654, 0.9855], ["Al", 0.4148, 0.8248, 0.6036], ["O", 0.5387, 0.2769, 0.8219], ["O", 0.3515, 0.9047, 0.7324], ["La", 0.2341, 0.5619, 0.6422], ["O", 0.4723, 0.4772, 0.4835], ["O", 0.2171, 0.5349, 0.9484], ["O", 0.3138, 0.6688, 0.8178], ["O", 0.0088, 0.1586, 0.639], ["La", 0.898, 0.8581, 0.5241], ["O", 0.535, 0.8706, 0.5693], ["O", 0.2379, 0.0732, 0.9633], ["O", 0.0228, 0.6983, 0.748], ["La", 0.5291, 0.704, 0.5195], ["Al", 0.3565, 0.4067, 0.5151], ["La", 0.1403, 0.7907, 0.8245], ["Al", 0.0471, 0.8183, 0.7091], ["La", 0.7292, 0.3749, 0.9133], ["O", 0.7893, 0.0771, 0.816], ["Al", 0.6571, 0.105, 0.507], ["O", 0.7503, 0.2081, 0.4773], ["O", 0.6977, 0.2398, 0.7627], ["O", 0.2374, 0.7644, 0.9029], ["La", 0.175, 0.2535, 0.9249], ["La", 0.9065, 0.0446, 0.8821], ["O", 0.0795, 0.4842, 0.6896], ["Al", 0.1151, 0.8012, 0.5839], ["O", 0.0489, 0.288, 0.8674], ["O", 0.912, 0.8076, 0.6762], ["O", 0.5366, 0.9761, 0.8936], ["O", 0.6138, 0.6216, 0.4454], ["Al", 0.4339, 0.3167, 0.8613], ["O", 0.3664, 0.3672, 0.9798], ["O", 0.7748, 0.3552, 0.8346], ["O", 0.7937, 0.8135, 0.5956], ["Al", 0.1522, 0.6231, 0.504], ["O", 0.7399, 0.7779, 0.4815], ["La", 0.8547, 0.0338, 0.6675]]}, "structure_after_r2scan": {"lattice_angstrom": [[10.88, 0.0, 0.0], [0.0, 10.88, 0.0], [0.0, 0.0, 31.415]], "sites_fractional": [["Si", 0.0304, 0.0318, 0.4322], ["Si", 0.2369, 0.236, 0.4352], ["Si", 0.9797, 0.4826, 0.4324], ["Si", 0.2892, 0.7673, 0.4305], ["Si", 0.4894, 0.9776, 0.4311], ["Si", 0.7858, 0.2648, 0.4312], ["Si", 0.5137, 0.5092, 0.4329], ["Si", 0.719, 0.7267, 0.433], ["Si", 0.1275, 0.3761, 0.3911], ["Si", 0.3764, 0.1243, 0.3921], ["Si", 0.1335, 0.8772, 0.393], ["Si", 0.3803, 0.6203, 0.387], ["Si", 0.6292, 0.368, 0.3922], ["Si", 0.8874, 0.1268, 0.3871], ["Si", 0.6278, 0.8732, 0.3878], ["Si", 0.872, 0.6262, 0.3915], ["Si", 0.0056, 0.255, 0.3448], ["Si", 0.2519, 0.0014, 0.3468], ["Si", 0.0021, 0.7528, 0.3488], ["Si", 0.2489, 0.4994, 0.3461], ["Si", 0.5002, 0.2488, 0.3477], ["Si", 0.7536, 0.0018, 0.3464], ["Si", 0.5027, 0.7495, 0.3445], ["Si", 0.7486, 0.4997, 0.3471], ["Si", 0.125, 0.125, 0.303], ["Si", 0.375, 0.375, 0.303], ["Si", 0.125, 0.625, 0.303], ["Si", 0.375, 0.875, 0.303], ["Si", 0.625, 0.125, 0.303], ["Si", 0.875, 0.375, 0.303], ["Si", 0.625, 0.625, 0.303], ["Si", 0.875, 0.875, 0.303], ["Si", 0.0, 0.0, 0.2597], ["Si", 0.25, 0.25, 0.2597], ["Si", 0.0, 0.5, 0.2597], ["Si", 0.25, 0.75, 0.2597], ["Si", 0.5, 0.0, 0.2597], ["Si", 0.75, 0.25, 0.2597], ["Si", 0.5, 0.5, 0.2597], ["Si", 0.75, 0.75, 0.2597], ["Si", 0.125, 0.375, 0.2164], ["Si", 0.375, 0.125, 0.2164], ["Si", 0.125, 0.875, 0.2164], ["Si", 0.375, 0.625, 0.2164], ["Si", 0.625, 0.375, 0.2164], ["Si", 0.875, 0.125, 0.2164], ["Si", 0.625, 0.875, 0.2164], ["Si", 0.875, 0.625, 0.2164], ["Si", 0.0, 0.25, 0.1732], ["Si", 0.25, 0.0, 0.1732], ["Si", 0.0, 0.75, 0.1732], ["Si", 0.25, 0.5, 0.1732], ["Si", 0.5, 0.25, 0.1732], ["Si", 0.75, 0.0, 0.1732], ["Si", 0.5, 0.75, 0.1732], ["Si", 0.75, 0.5, 0.1732], ["Si", 0.125, 0.125, 0.1299], ["Si", 0.375, 0.375, 0.1299], ["Si", 0.125, 0.625, 0.1299], ["Si", 0.375, 0.875, 0.1299], ["Si", 0.625, 0.125, 0.1299], ["Si", 0.875, 0.375, 0.1299], ["Si", 0.625, 0.625, 0.1299], ["Si", 0.875, 0.875, 0.1299], ["Si", 0.0004, 0.0013, 0.0868], ["Si", 0.2459, 0.2533, 0.0855], ["Si", 0.005, 0.4978, 0.086], ["Si", 0.246, 0.7496, 0.0853], ["Si", 0.5039, 0.0007, 0.0871], ["Si", 0.7432, 0.2497, 0.087], ["Si", 0.495, 0.5047, 0.0861], ["Si", 0.746, 0.7517, 0.087], ["Si", 0.1196, 0.3711, 0.0373], ["Si", 0.382, 0.1317, 0.0462], ["Si", 0.1239, 0.8795, 0.0418], ["Si", 0.3699, 0.6263, 0.0401], ["Si", 0.6147, 0.3741, 0.0441], ["Si", 0.8666, 0.1207, 0.0451], ["Si", 0.6195, 0.8718, 0.0415], ["Si", 0.8786, 0.6289, 0.047], ["Si", 0.9542, 0.2632, 0.9994], ["Si", 0.2743, 0.9945, 0.0049], ["Si", 0.9773, 0.7693, 0.0013], ["Si", 0.2674, 0.4823, 0.995], ["Si", 0.4765, 0.2688, 0.997], ["Si", 0.768, 0.976, 0.0009], ["Si", 0.47, 0.7751, 0.9969], ["Si", 0.7629, 0.4881, 0.009], ["Al", 0.1272, 0.6615, 0.9201], ["O", 0.65, 0.5803, 0.5502], ["La", 0.1594, 0.1551, 0.8201], ["O", 0.7064, 0.5434, 0.9658], ["Al", 0.2854, 0.9086, 0.6813], ["O", 0.7032, 0.1766, 0.8855], ["O", 0.0188, 0.9689, 0.7265], ["O", 0.8187, 0.5817, 0.6446], ["O", 0.6606, 0.0192, 0.6287], ["O", 0.9603, 0.9857, 0.4735], ["O", 0.2308, 0.4975, 0.5272], ["Al", 0.3742, 0.0184, 0.7717], ["O", 0.3951, 0.8663, 0.4465], ["Al", 0.8907, 0.7189, 0.628], ["O", 0.2604, 0.8379, 0.594], ["O", 0.1276, 0.139, 0.4494], ["O", 0.7353, 0.0031, 0.5402], ["La", 0.7311, 0.7178, 0.92], ["La", 0.5955, 0.564, 0.6305], ["O", 0.532, 0.4322, 0.8903], ["O", 0.017, 0.7085, 0.9565], ["La", 0.6383, 0.8846, 0.8285], ["O", 0.0327, 0.9378, 0.5876], ["O", 0.8766, 0.3788, 0.449], ["La", 0.9669, 0.4617, 0.8354], ["O", 0.4444, 0.1702, 0.6188], ["Al", 0.117, 0.0557, 0.613], ["O", 0.9743, 0.2066, 0.9525], ["O", 0.0069, 0.9678, 0.815], ["O", 0.4299, 0.6619, 0.5963], ["O", 0.8936, 0.4694, 0.7554], ["O", 0.5871, 0.2187, 0.5359], ["O", 0.0042, 0.183, 0.7692], ["O", 0.7925, 0.5529, 0.8791], ["O", 0.8008, 0.8669, 0.8752], ["O", 0.6383, 0.7012, 0.7769], ["O", 0.0825, 0.7392, 0.5309], ["O", 0.0339, 0.5387, 0.4761], ["O", 0.4279, 0.9145, 0.6508], ["Al", 0.2897, 0.2649, 0.6125], ["O", 0.4257, 0.4922, 0.7696], ["O", 0.6671, 0.4551, 0.7182], ["O", 0.1465, 0.4848, 0.7803], ["O", 0.5775, 0.6959, 0.8641], ["La", 0.6248, 0.5139, 0.8187], ["O", 0.3863, 0.3445, 0.5675], ["O", 0.2965, 0.9678, 0.8195], ["O", 0.3406, 0.2036, 0.8827], ["O", 0.7251, 0.0261, 0.9549], ["La", 0.9321, 0.3874, 0.6371], ["O", 0.2011, 0.0305, 0.661], ["O", 0.2027, 0.1568, 0.5813], ["O", 0.5537, 0.0255, 0.4736], ["Al", 0.5248, 0.2643, 0.5835], ["O", 0.5366, 0.0235, 0.7798], ["O", 0.1233, 0.0614, 0.8869], ["O", 0.7805, 0.0086, 0.7379], ["O", 0.3222, 0.4342, 0.8487], ["La", 0.3226, 0.9762, 0.8999], ["O", 0.5555, 0.1261, 0.6995], ["O", 0.9112, 0.3591, 0.5616], ["La", 0.1246, 0.1928, 0.7065], ["O", 0.0673, 0.626, 0.8701], ["La", 0.7771, 0.6591, 0.721], ["Al", 0.0436, 0.5314, 0.7401], ["Al", 0.6437, 0.095, 0.7454], ["Al", 0.6959, 0.2185, 0.8241], ["O", 0.8594, 0.2688, 0.6925], ["O", 0.6392, 0.3628, 0.6025], ["O", 0.1532, 0.3816, 0.6049], ["Al", 0.9177, 0.0408, 0.7732], ["La", 0.0984, 0.3086, 0.5393], ["O", 0.8562, 0.3777, 0.9901], ["La", 0.4583, 0.3413, 0.717], ["La", 0.4021, 0.6191, 0.8922], ["O", 0.2933, 0.3023, 0.668], ["O", 0.5136, 0.7224, 0.9516], ["O", 0.608, 0.7141, 0.6855], ["La", 0.4523, 0.6947, 0.7323], ["O", 0.0408, 0.6807, 0.6118], ["O", 0.2647, 0.6916, 0.4738], ["O", 0.3711, 0.8882, 0.9859], ["Al", 0.678, 0.9237, 0.5847], ["Al", 0.7861, 0.3507, 0.7335], ["O", 0.4139, 0.5359, 0.6799], ["O", 0.2981, 0.1588, 0.7568], ["La", 0.7285, 0.3945, 0.5316], ["Al", 0.6129, 0.0924, 0.9216], ["Al", 0.294, 0.5153, 0.8017], ["O", 0.5412, 0.2065, 0.9554], ["O", 0.1908, 0.7762, 0.6853], ["Al", 0.5165, 0.0567, 0.6511], ["O", 0.2841, 0.2927, 0.4806], ["O", 0.867, 0.8663, 0.9865], ["Al", 0.4132, 0.822, 0.6035], ["O", 0.5406, 0.2788, 0.824], ["O", 0.3486, 0.9048, 0.733], ["La", 0.2315, 0.5579, 0.6411], ["O", 0.4709, 0.4737, 0.4825], ["O", 0.2179, 0.5384, 0.9485], ["O", 0.3136, 0.672, 0.8146], ["O", 0.005, 0.1528, 0.6379], ["La", 0.8971, 0.8592, 0.5235], ["O", 0.534, 0.8673, 0.5694], ["O", 0.2371, 0.0748, 0.9639], ["O", 0.0207, 0.6952, 0.7476], ["La", 0.5242, 0.701, 0.52], ["Al", 0.3556, 0.4028, 0.5145], ["La", 0.1409, 0.794, 0.8221], ["Al", 0.0453, 0.815, 0.7088], ["La", 0.7292, 0.377, 0.914], ["O", 0.7894, 0.0797, 0.8166], ["Al", 0.6542, 0.1022, 0.5064], ["O", 0.7469, 0.2044, 0.4762], ["O", 0.6957, 0.2418, 0.763], ["O", 0.2384, 0.7693, 0.9024], ["La", 0.172, 0.2572, 0.9253], ["La", 0.9054, 0.0461, 0.8826], ["O", 0.0767, 0.4808, 0.6889], ["Al", 0.1144, 0.7976, 0.5822], ["O", 0.0526, 0.3003, 0.8669], ["O", 0.911, 0.8049, 0.6756], ["O", 0.5355, 0.9806, 0.8929], ["O", 0.6113, 0.6212, 0.4447], ["Al", 0.4346, 0.3215, 0.8625], ["O", 0.3661, 0.3686, 0.9804], ["O", 0.7754, 0.3574, 0.8351], ["O", 0.7932, 0.8114, 0.5949], ["Al", 0.1508, 0.6187, 0.5032], ["O", 0.7407, 0.7744, 0.481], ["La", 0.8511, 0.0321, 0.6681]]}, "definitions": "The barrier for holes is the channel's valence edge less the insulator's, and that for electrons is the insulator's conduction edge less the channel's. By our own rule, the glass's valence edge passes over one filled level for every 20 anions, which in oxides usually puts it 0.2 to 0.7 eV under the highest, and with nitrogen can put it further. Its conduction edge passes over up to as many empty levels that are spread over fewer than ten atoms.", "run_times": ["r²SCAN and HSE06 on the channel's crystal in our DFT code (8 atoms): 26 s on 16 vCPUs (Intel Xeon).", "melt, quench and vibrations of the glass with PET-MAD, 6 runs (105 atoms): 854 to 948 s each on 4 vCPUs (Intel Xeon).", "r²SCAN relaxation of the glass in our DFT code, 6 runs (105 atoms): 147 to 746 s each on 16 vCPUs (AMD EPYC, Intel Xeon).", "levels of the glass in our DFT code, once with HSE06 and twice with dielectric-dependent PBE0, 6 runs (105 atoms): 318 to 396 s each on 16 vCPUs (AMD EPYC, Intel Xeon).", "melt and quench of the insulator on the channel with PET-MAD, 10 runs (219 atoms): 588 to 718 s each on 16 vCPUs (Intel Xeon).", "r²SCAN relaxation of the stack in our DFT code, 10 runs (219 atoms): 97 to 202 s each on 16 vCPUs (AMD EPYC, Intel Xeon)."]}